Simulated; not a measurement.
{"formula": "LiSi2N3", "space_group": "Cmc2_1", "property": "Seebeck coefficient against doping and temperature", "of": {"carriers": "holes"}, "method": {"name": "Boltzmann equation at a constant relaxation time, on HSE06's bands with spin–orbit coupling, as our own script fitted them to its levels and r²SCAN's", "program": "The DFT code and BoltzTraP2 26.3.1", "known_error": "In our only tests with gaps over 1 eV in r²SCAN, on three oxides and TiCoSb, whose gaps reach 2.2 eV, it fell short of all 14 measured coefficients, typically by a third."}, "notes": ["BoltzTraP2 interpolated the bands from 382 k-points that symmetry leaves distinct, and misses further points near the edges by about 1 meV.", "Each mass is that of one parabolic band with as many holes and the same conductivity or Seebeck coefficient.", "The values without an axis are for grains of all orientations side by side.", "While one sign of carrier conducts, the coefficient depends on how the relaxation time changes with energy, and not on its length. The second set of values has scattering in proportion to the density of states, which in doped crystals missed measurements by more, nearly always falling short, and sometimes had the wrong sign.", "Doping only moves the Fermi level in the static crystal's bands, which is crude at 10²¹ per cm³. Phonon drag and polarons are left out, and whether the crystal can be so doped or so heated isn't calculated.", "The remaining notes are on the crystal's structure and ground state.", "The gap in r²SCAN is typically 20 to 30% too narrow, by our tests."], "caution": "Some of these results are doubtful; see the notes after them.", "structure": {"cell": {"a": 9.206, "b": 5.286, "c": 4.778}, "sites": [["Li", "4a", 0, 0.159, 0], ["Si", "8b", 0.1658, 0.3366, 0.4875], ["N", "4a", 0, 0.2255, 0.5666], ["N", "8b", 0.1981, 0.3606, 0.126]], "relaxed_in": "r²SCAN", "starting_structure": "a calculated one from the Materials Project"}, "values": {"net_doping_per_cm3": [1e+18, 1e+19, 1e+20, 1e+21], "seebeck_coefficient_microvolt_per_K": {"300 K": [690, 492, 294, 109], "600 K": [762, 564, 366, 173], "900 K": [803, 605, 407, 211]}, "seebeck_coefficient_with_scattering_by_density_of_states_microvolt_per_K": {"300 K": [669, 471, 275, 90], "600 K": [733, 535, 337, 142], "900 K": [768, 569, 371, 174]}, "seebeck_coefficient_by_axis_microvolt_per_K": {"a": {"300 K": [710, 511, 312, 121], "600 K": [778, 580, 382, 186], "900 K": [817, 618, 420, 223]}, "b": {"300 K": [708, 510, 311, 120], "600 K": [783, 584, 386, 193], "900 K": [828, 630, 432, 237]}, "c": {"300 K": [680, 482, 286, 102], "600 K": [751, 553, 355, 162], "900 K": [791, 592, 394, 199]}}, "conductivity_over_relaxation_time_1e18_per_ohm_m_s": {"300 K": [0.015, 0.15, 1.5, 15], "600 K": [0.015, 0.15, 1.5, 15], "900 K": [0.014, 0.14, 1.4, 14]}, "conductivity_over_relaxation_time_by_axis_1e18_per_ohm_m_s": {"a": {"300 K": [0.0092, 0.092, 0.94, 11], "600 K": [0.011, 0.11, 1.1, 11], "900 K": [0.011, 0.11, 1.1, 11]}, "b": {"300 K": [0.0053, 0.053, 0.54, 6.2], "600 K": [0.0062, 0.062, 0.62, 6.6], "900 K": [0.0066, 0.066, 0.66, 6.8]}, "c": {"300 K": [0.03, 0.3, 2.9, 28], "600 K": [0.028, 0.28, 2.7, 26], "900 K": [0.025, 0.25, 2.5, 24]}}, "fermi_level_below_the_valence_band_top_eV": {"300 K": [-0.15, -0.09, -0.03, 0.07], "600 K": [-0.34, -0.22, -0.1, 0.04], "900 K": [-0.56, -0.38, -0.2, 0.01]}, "conductivity_mass_in_electron_masses": {"300 K": [1.9, 1.9, 1.9, 1.9], "600 K": [1.9, 1.9, 1.9, 1.9], "900 K": [2.0, 2.0, 2.0, 2.0]}, "seebeck_mass_in_electron_masses": {"300 K": [4.6, 4.6, 4.5, 4.0], "600 K": [4.0, 4.0, 4.0, 3.8], "900 K": [3.7, 3.7, 3.7, 3.5]}, "highest_power_factor_over_relaxation_time_1e10_W_per_m_K2_s": {"300 K": 20, "600 K": 44, "900 K": 62}, "doping_at_that_power_factor_per_cm3": {"300 K": 6e+20, "600 K": 1e+21, "900 K": 1e+21}, "seebeck_coefficient_at_that_power_factor_microvolt_per_K": {"300 K": 152, "600 K": 173, "900 K": 211}, "gap_of_these_bands_eV": 6.5}, "ground_state": {"method": "r²SCAN", "program": "dft", "energy_above_hull_meV_per_atom": 0, "magnetic_order": "none"}, "notes_on_the_results": {"notes": ["The bands are r²SCAN's, corrected by a fit to HSE06's own levels at 64 k-points. Near the edges the fit misses a point that is left out of it by about 1 meV, on average.", "The bands have a gap of 6.50 eV, against a gap of 5.75 eV in r²SCAN with spin–orbit coupling.", "Within 0.3 eV of their top, the valence bands have maxima at a point near k = (0.14, 0, 0.44) (2 valleys). Here k is in the reciprocal axes of the conventional cell. Valleys with a barrier of under 15 meV between them count as one.", "The highest power factor is sought among the dopings of 10¹⁷ to 10²¹ per cm³ that give the coefficient the carriers' own sign, and leave the Fermi level within 0.5 eV of the gap. At 600 and 900 K it is still rising at one of those limits."]}, "run_times": {"this_property": ["r²SCAN+SOC single point with band energies, 4 runs (12 atoms, 96 k-points): from 8 s (bands at 16 k-points) to 34 s (bands at 228 k-points) on 16 vCPUs (AMD EPYC), summing to 75 s.", "Gaussian-process model of a hybrid's correction to the bands, 3 runs: 2 to 3 s each on 4 vCPUs (AMD EPYC), summing to 8 s.", "HSE06+SOC single point with band energies, 2 runs (12 atoms, 48 k-points, light settings): 50 s (bands at 28 k-points) and 60 s (bands at 20 k-points) on 16 vCPUs (AMD EPYC).", "BoltzTraP2, band interpolation and Boltzmann transport (12 atoms, 16 bands, 382 irreducible k-points): 10 s on 4 vCPUs (AMD EPYC).", "BoltzTraP2, band interpolation and search for valleys (12 atoms, 16 bands, 382 irreducible k-points): 5 s on 4 vCPUs (AMD EPYC).", "Together these used 51 vCPU-minutes."]}}